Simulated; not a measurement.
{"material": "ZrNi₃ on AlGaSb₂(001)", "family": "metallic compounds on III–V and II–VI semiconductors", "design": {"semiconductor": "AlGaSb2", "face": "(001)", "contact": "ZrNi3"}, "name": "ZrNi₃ on AlGaSb₂(001)", "semiconductor": "AlGaSb2", "semiconductor_face": "(001)", "contact": "ZrNi3", "contact_structure": "relaxed from COD 1523228", "contact_space_group": "P6_3/mmc", "spin": "none, so any magnetic order is left out", "terminating_element": null, "segregated_element": null, "method": "Periodic cells of alternating semiconductor and contact, each with two interfaces and its own orientation of the contact, which takes the strain. The learned potential PET-MAD chose each cell's endings and arrangement. Our DFT code then relaxed all but the semiconductor's middle in r²SCAN (PAW, 480 eV). A barrier joins r²SCAN's Fermi level to the bulk's HSE06 band edges through the electrostatic potential in that middle, with spin–orbit coupling in the valence edge. It and the interface energy are means of the cell's two interfaces. The interface energy is against the bulk semiconductor and the strained contact, whose strain energy is the learned potential's, at the chemical potentials given, which are in the middle of any range that is left free, and against the pure element for any added atoms. That with no reservoir has each cell at the potentials that favour it least, of those that the two crystals allow with the difference between the two mixed elements held as given. A relaxation has settled once its forces are under 0.12 eV/Å and the next step promises under 0.03 eV, or once they are under 0.35 eV/Å and two steps have gained under 0.03 eV.", "check_against_measurements": {"summary": "This method failed its comparison with measurements on such contacts. Against 47 published barriers of cleanly laid contacts on III–V crystals, nearly all pure metals and two on an antimony-covered face, it was 0.30 eV off (root mean square), and 0.19 eV too low on average. The difference between two contacts on one crystal was 0.22 eV off, which is worse than the 0.17 eV of predicting none, though the difference between two semiconductors under one metal did beat that. These compounds, the ordered alloys and interface energies are unchecked. So these values are this method's, and aren't known to be a real contact's.", "properties": {}}, "notes": ["every interface is clean and at 0 K; the search lets the outer 3 to 4 Å of each crystal mix, which for a reactive metal can take up most or all of the contact, as that may be only 11 Å thick", "the search is short and can miss the lowest arrangement, and the barriers have no image lowering or band bending", "the k-mesh is shifted to leave out the zone's centre, so states at a band's very edge aren't sampled; a negative barrier means that the Fermi level lies in the band, and its size is rough", "VASP supplied the band edges' small steps from the k-mesh to the true extrema, and the spin–orbit shift", "the two mixed elements' chemical potentials differ as the energies of formation of AlSb and GaSb do, or as nearly as the contact allows", "AlGaSb₂ is an ordered crystal, which stands for the alloy with equal parts", "a parent compound's calculated gap is 0.2 to 0.4 eV too narrow, so this crystal's is probably narrower than the real alloy's"], "caution": "Some of these results are doubtful; see the notes after them.", "electron_barrier_eV": 0.36, "hole_barrier_eV": 0.49, "hse06_band_gap_eV": 0.85, "interface_energy_J_per_m2": 0.75, "interface_energy_with_no_reservoir_J_per_m2": 1.04, "values_are": "means over the cells", "cells_without_a_result": 0, "barrier_standard_error_eV": 0.12, "barrier_standard_error_is": "from the difference between a cell's two interfaces", "chemical_potentials_against_the_elements_eV": {"Al": -0.3, "Ga": -0.23, "Sb": -0.23, "Zr": -0.89, "Ni": -0.3}, "cells": [{"contact_face": "(0001)", "contact_strains_percent": [-0.7, -4.5], "area_angstrom2": 114.0, "formula": "Al25Ga24Ni105Sb51Zr37", "electron_barrier_eV": 0.4, "hole_barrier_eV": 0.45, "interface_energy_J_per_m2": 0.68, "rough_electron_barriers_at_the_semiconductors_upper_and_lower_faces_from_the_field_in_its_middle_eV": [0.6, 0.2], "depth_of_the_deepest_atom_whose_bonding_differs_from_the_bulks_angstrom": 4.4, "k_mesh": [4, 2, 1], "largest_force_eV_per_angstrom": 0.093, "relaxation_settled": true, "thickest_mixed_layer_angstrom": 0.7, "contact_atoms": 142, "contact_atoms_over_3.6_angstrom_from_the_semiconductors": 100, "structure_from_the_learned_potential": {"lattice_angstrom": [[-8.716, 0.0, 0.0], [-4.358, -13.075, 0.0], [-4.81, -2.635, 40.712]], "species": ["Zr", "Zr", "Zr", "Zr", "Zr", "Ni", "Ni", "Ni", "Ni", "Ni", "Ni", "Ni", "Ni", "Ni", "Ni", "Ni", "Ni", "Ni", "Ni", "Ni", "Ni", "Ni", "Ni", "Ni", "Ni", "Ni", "Ni", "Ni", "Ni", "Ni", "Ni", "Ni", "Ni", "Ni", "Ni", "Zr", "Zr", "Zr", "Zr", "Zr", "Al", "Al", "Al", "Al", "Sb", "Al", "Al", "Sb", "Sb", "Zr", "Sb", "Sb", "Sb", "Sb", "Sb", "Sb", "Ga", "Ga", "Ga", "Ga", "Ga", "Ga", "Sb", "Sb", "Sb", "Sb", "Sb", "Sb", "Al", "Al", "Al", "Al", "Al", "Al", "Sb", "Sb", "Sb", "Sb", "Sb", "Sb", "Ga", "Ga", "Ga", "Ga", "Ga", "Ga", "Sb", "Sb", "Sb", "Sb", "Sb", "Sb", "Al", "Al", "Al", "Al", "Al", "Al", "Sb", "Sb", "Sb", "Sb", "Sb", "Sb", "Ga", "Ga", "Ga", "Ga", "Ga", "Ga", "Sb", "Sb", "Sb", "Sb", "Sb", "Sb", "Al", "Al", "Al", "Al", "Al", "Al", "Sb", "Sb", "Sb", "Sb", "Sb", "Sb", "Ga", "Ga", "Ga", "Ga", "Ga", "Ga", "Zr", "Sb", "Sb", "Sb", "Sb", "Sb", "Al", "Sb", "Zr", "Zr", "Zr", "Zr", "Zr", "Ni", "Ni", "Ni", "Ni", "Ni", "Ni", "Ni", "Ni", "Ni", "Ni", "Ni", "Ni", "Ni", "Ni", "Ni", "Ni", "Ni", "Ni", "Ni", "Ni", "Ni", "Ni", "Ni", "Ni", "Ni", "Ni", "Ni", "Ni", "Ni", "Ni", "Zr", "Zr", "Zr", "Zr", "Zr", "Ni", "Ni", "Ni", "Ni", "Ni", "Ni", "Ni", "Ni", "Ni", "Ni", "Ni", "Ni", "Ni", "Ni", "Ni", "Zr", "Zr", "Zr", "Zr", "Zr", "Ni", "Ni", "Ni", "Ni", "Ni", "Ni", "Ni", "Ni", "Ni", "Ni", "Ni", "Ni", "Ni", "Ni", "Ni", "Zr", "Zr", "Zr", "Zr", "Zr", "Ni", "Ni", "Ni", "Ni", "Ni", "Ni", "Ni", "Ni", "Ni", "Ni", "Ni", "Ni", "Ni", "Ni", "Ni", "Zr", "Zr", "Zr", "Zr", "Zr"], "cartesian_positions_angstrom": [[-10.045, -6.951, -15.387], [-5.684, -4.355, -15.376], [-1.33, -1.755, -15.374], [-5.682, -9.588, -15.371], [-10.04, -12.191, -15.362], [-7.83, -5.724, -15.276], [-7.83, -2.983, -15.271], [-10.088, -9.576, -15.268], [-7.828, -8.227, -15.268], [-5.731, -12.201, -15.26], [-7.829, -0.477, -15.256], [-3.479, -8.319, -15.259], [-3.479, -0.384, -15.247], [-12.184, -10.825, -15.255], [-7.827, -10.952, -15.257], [-5.722, -6.982, -15.246], [-5.724, -1.725, -15.235], [-10.102, -4.354, -15.22], [-3.487, -3.098, -15.191], [-3.486, -5.61, -15.199], [-10.744, -8.266, -13.25], [-2.028, -0.439, -13.241], [-6.43, -5.76, -13.217], [-6.43, -2.952, -13.212], [-8.514, -6.985, -13.193], [-8.516, -1.726, -13.184], [-4.159, -9.562, -13.174], [-8.517, -12.218, -13.166], [-10.766, -10.83, -13.167], [-6.409, -10.948, -13.165], [-6.414, -8.257, -13.149], [-6.415, -0.45, -13.136], [-4.187, -4.356, -13.107], [-2.087, -5.57, -13.106], [-2.087, -3.139, -13.098], [-8.567, -4.356, -13.0], [-8.562, -9.59, -12.993], [-4.204, -12.19, -12.984], [-4.214, -1.741, -12.852], [-4.212, -6.967, -12.855], [-10.056, -6.911, -11.389], [-1.346, -1.796, -11.38], [-5.694, -9.595, -11.349], [-10.061, -12.174, -11.343], [-5.872, -4.358, -11.202], [-6.998, -7.036, -11.162], [-6.994, -1.674, -11.154], [-11.367, -9.476, -11.049], [-7.006, -12.296, -11.042], [-2.892, -4.359, -10.725], [-4.412, -6.706, -9.497], [-4.402, -2.004, -9.493], [-4.486, -10.833, -9.2], [-8.851, -10.963, -9.189], [-8.723, -6.533, -9.139], [-8.721, -2.178, -9.137], [-8.742, -8.719, -7.665], [-8.71, -4.354, -7.614], [-4.337, -8.68, -7.671], [-4.354, -4.357, -7.89], [-4.336, -0.04, -7.664], [-0.025, 0.009, -7.666], [-10.896, -8.716, -6.152], [-2.179, -4.358, -6.152], [-6.537, -8.716, -6.152], [-6.537, -4.358, -6.152], [-6.537, 0.0, -6.152], [-2.179, 0.0, -6.152], [-10.896, -10.896, -4.608], [-2.179, -6.537, -4.608], [-6.537, -10.896, -4.608], [-6.537, -6.537, -4.608], [-6.537, -2.179, -4.608], [-2.179, -2.179, -4.608], [-8.716, -10.896, -3.064], [-8.716, -6.537, -3.064], [-4.358, -10.896, -3.064], [-4.358, -6.537, -3.064], [-4.358, -2.179, -3.064], [-8.716, -2.179, -3.064], [-8.716, -8.716, -1.532], [-8.716, -4.358, -1.532], [-4.358, -8.716, -1.532], [-4.358, -4.358, -1.532], [-4.358, 0.0, -1.532], [0.0, 0.0, -1.532], [-10.896, -8.716, 0.0], [-2.179, -4.358, 0.0], [-6.537, -8.716, 0.0], [-6.537, -4.358, 0.0], [-6.537, 0.0, 0.0], [-2.179, 0.0, 0.0], [-10.896, -10.896, 1.544], [-2.179, -6.537, 1.544], [-6.537, -10.896, 1.544], [-6.537, -6.537, 1.544], [-6.537, -2.179, 1.544], [-2.179, -2.179, 1.544], [-8.716, -10.896, 3.088], [-8.716, -6.537, 3.088], [-4.358, -10.896, 3.088], [-4.358, -6.537, 3.088], [-4.358, -2.179, 3.088], [-8.716, -2.179, 3.088], [-8.716, -8.716, 4.62], [-8.716, -4.358, 4.62], [-4.358, -8.716, 4.62], [-4.358, -4.358, 4.62], [-4.358, 0.0, 4.62], [0.0, 0.0, 4.62], [-10.896, -8.716, 6.152], [-2.179, -4.358, 6.152], [-6.537, -8.716, 6.152], [-6.537, -4.358, 6.152], [-6.537, 0.0, 6.152], [-2.179, 0.0, 6.152], [-10.989, -10.896, 7.617], [-2.118, -6.548, 7.744], [-6.689, -10.892, 7.618], [-6.54, -6.544, 7.733], [-6.505, -2.18, 7.697], [-2.169, -2.17, 7.748], [-4.493, -10.942, 9.053], [-8.855, -10.701, 9.135], [-4.334, -6.495, 9.233], [-4.359, -2.286, 9.293], [-8.647, -2.196, 9.32], [-8.668, -6.662, 9.391], [-8.873, -12.968, 10.412], [-4.185, -8.795, 10.512], [-4.522, -12.827, 10.894], [-3.682, -4.449, 11.033], [-8.743, -4.591, 11.13], [-8.993, -8.836, 11.161], [-7.835, -2.045, 12.222], [-7.03, -12.331, 12.263], [-10.685, -12.372, 12.386], [-6.306, -9.185, 12.409], [-6.062, -4.452, 12.52], [-2.038, -2.304, 12.528], [-11.595, -9.429, 12.503], [-10.582, -6.601, 12.588], [-9.018, -9.536, 14.23], [-4.654, -12.24, 14.302], [-9.048, -4.406, 14.375], [-4.673, -6.951, 14.402], [-4.668, -1.792, 14.401], [-6.85, -10.894, 14.394], [-4.63, -9.577, 14.422], [-11.206, -10.849, 14.426], [-8.988, -12.213, 14.437], [-6.891, -0.578, 14.464], [-2.511, -0.45, 14.516], [-9.03, -1.798, 14.533], [-6.886, -3.051, 14.551], [-11.223, -8.281, 14.552], [-6.878, -5.72, 14.591], [-9.005, -6.97, 14.6], [-6.88, -8.179, 14.585], [-4.658, -4.37, 14.679], [-2.554, -5.595, 14.733], [-2.548, -3.166, 14.749], [-8.277, -10.952, 16.527], [-6.186, -12.207, 16.545], [-3.914, -10.851, 16.539], [-8.285, -0.506, 16.566], [-10.536, -9.605, 16.567], [-3.925, -0.379, 16.594], [-6.2, -1.757, 16.608], [-8.296, -3.002, 16.638], [-3.926, -8.358, 16.615], [-8.284, -8.242, 16.623], [-8.285, -5.744, 16.672], [-6.189, -6.988, 16.661], [-3.94, -5.62, 16.733], [-3.945, -3.126, 16.729], [-1.83, -4.372, 16.748], [-10.483, -12.21, 16.67], [-6.131, -9.611, 16.684], [-6.157, -4.38, 16.792], [-10.491, -6.995, 16.794], [-1.79, -1.742, 16.793], [-2.541, -0.341, 18.858], [-11.249, -10.831, 18.812], [-6.891, -8.225, 18.847], [-2.536, -5.588, 18.908], [-6.894, -2.957, 18.875], [-2.54, -3.151, 18.906], [-6.892, -0.518, 18.823], [-6.893, -10.992, 18.815], [-11.254, -8.405, 18.864], [-6.891, -5.784, 18.892], [-8.947, -1.746, 18.868], [-8.961, -12.208, 18.818], [-4.6, -9.612, 18.829], [-8.946, -6.995, 18.885], [-4.602, -4.371, 18.908], [-4.673, -1.737, 18.864], [-4.667, -12.21, 18.8], [-9.025, -9.613, 18.817], [-4.664, -7.006, 18.879], [-9.012, -4.369, 18.89], [-6.204, -1.75, 21.043], [-6.196, -12.211, 21.02], [-10.554, -9.61, 21.029], [-6.205, -6.996, 21.054], [-1.843, -4.371, 21.069], [-3.917, -0.36, 21.039], [-3.918, -10.838, 21.014], [-8.279, -8.229, 21.038], [-3.919, -5.601, 21.063], [-8.276, -2.976, 21.061], [-3.92, -3.139, 21.059], [-8.278, -0.516, 21.023], [-8.278, -10.983, 21.022], [-3.916, -8.387, 21.045], [-8.278, -5.767, 21.066], [-1.782, -1.747, 21.051], [-10.498, -12.213, 21.023], [-6.142, -9.609, 21.029], [-10.499, -6.997, 21.056], [-6.147, -4.371, 21.064], [-2.533, -0.353, 23.222], [-11.248, -10.822, 23.214], [-6.897, -8.206, 23.226], [-2.534, -5.588, 23.235], [-6.893, -2.97, 23.236], [-2.533, -3.153, 23.234], [-6.892, -0.535, 23.215], [-6.893, -10.998, 23.215], [-11.251, -8.391, 23.228], [-6.898, -5.778, 23.243], [-8.95, -1.754, 23.228], [-8.953, -12.212, 23.216], [-4.595, -9.607, 23.212], [-8.952, -6.991, 23.242], [-4.592, -4.369, 23.232], [-4.664, -1.75, 23.231], [-4.663, -12.216, 23.218], [-9.023, -9.603, 23.236], [-4.668, -6.992, 23.234], [-9.021, -4.374, 23.254]]}, "structure_relaxed_in_r2scan": {"lattice_angstrom": [[-8.716, 0.0, 0.0], [-4.358, -13.075, 0.0], [-4.811, -2.633, 40.684]], "species": ["Zr", "Zr", "Zr", "Zr", "Zr", "Ni", "Ni", "Ni", "Ni", "Ni", "Ni", "Ni", "Ni", "Ni", "Ni", "Ni", "Ni", "Ni", "Ni", "Ni", "Ni", "Ni", "Ni", "Ni", "Ni", "Ni", "Ni", "Ni", "Ni", "Ni", "Ni", "Ni", "Ni", "Ni", "Ni", "Zr", "Zr", "Zr", "Zr", "Zr", "Al", "Al", "Al", "Al", "Sb", "Al", "Al", "Sb", "Sb", "Zr", "Sb", "Sb", "Sb", "Sb", "Sb", "Sb", "Ga", "Ga", "Ga", "Ga", "Ga", "Ga", "Sb", "Sb", "Sb", "Sb", "Sb", "Sb", "Al", "Al", "Al", "Al", "Al", "Al", "Sb", "Sb", "Sb", "Sb", "Sb", "Sb", "Ga", "Ga", "Ga", "Ga", "Ga", "Ga", "Sb", "Sb", "Sb", "Sb", "Sb", "Sb", "Al", "Al", "Al", "Al", "Al", "Al", "Sb", "Sb", "Sb", "Sb", "Sb", "Sb", "Ga", "Ga", "Ga", "Ga", "Ga", "Ga", "Sb", "Sb", "Sb", "Sb", "Sb", "Sb", "Al", "Al", "Al", "Al", "Al", "Al", "Sb", "Sb", "Sb", "Sb", "Sb", "Sb", "Ga", "Ga", "Ga", "Ga", "Ga", "Ga", "Zr", "Sb", "Sb", "Sb", "Sb", "Sb", "Al", "Sb", "Zr", "Zr", "Zr", "Zr", "Zr", "Ni", "Ni", "Ni", "Ni", "Ni", "Ni", "Ni", "Ni", "Ni", "Ni", "Ni", "Ni", "Ni", "Ni", "Ni", "Ni", "Ni", "Ni", "Ni", "Ni", "Ni", "Ni", "Ni", "Ni", "Ni", "Ni", "Ni", "Ni", "Ni", "Ni", "Zr", "Zr", "Zr", "Zr", "Zr", "Ni", "Ni", "Ni", "Ni", "Ni", "Ni", "Ni", "Ni", "Ni", "Ni", "Ni", "Ni", "Ni", "Ni", "Ni", "Zr", "Zr", "Zr", "Zr", "Zr", "Ni", "Ni", "Ni", "Ni", "Ni", "Ni", "Ni", "Ni", "Ni", "Ni", "Ni", "Ni", "Ni", "Ni", "Ni", "Zr", "Zr", "Zr", "Zr", "Zr", "Ni", "Ni", "Ni", "Ni", "Ni", "Ni", "Ni", "Ni", "Ni", "Ni", "Ni", "Ni", "Ni", "Ni", "Ni", "Zr", "Zr", "Zr", "Zr", "Zr"], "cartesian_positions_angstrom": [[-10.05, -6.953, -15.389], [-5.692, -4.354, -15.375], [-1.334, -1.753, -15.372], [-5.682, -9.587, -15.385], [-10.04, -12.189, -15.374], [-7.833, -5.731, -15.27], [-7.834, -2.978, -15.265], [-10.089, -9.574, -15.271], [-7.837, -8.22, -15.276], [-5.731, -12.202, -15.262], [-7.838, -0.482, -15.261], [-3.474, -8.331, -15.264], [-3.473, -0.373, -15.251], [-12.181, -10.819, -15.256], [-7.823, -10.956, -15.26], [-5.734, -6.977, -15.253], [-5.736, -1.729, -15.24], [-10.108, -4.354, -15.231], [-3.49, -3.105, -15.194], [-3.49, -5.605, -15.203], [-10.744, -8.265, -13.255], [-2.026, -0.439, -13.246], [-6.427, -5.747, -13.203], [-6.426, -2.962, -13.2], [-8.528, -6.988, -13.185], [-8.526, -1.718, -13.175], [-4.166, -9.565, -13.178], [-8.522, -12.214, -13.172], [-10.766, -10.829, -13.159], [-6.408, -10.948, -13.159], [-6.425, -8.261, -13.177], [-6.424, -0.446, -13.166], [-4.214, -4.353, -13.098], [-2.093, -5.566, -13.102], [-2.091, -3.141, -13.096], [-8.579, -4.354, -13.029], [-8.564, -9.592, -13.008], [-4.206, -12.186, -12.996], [-4.216, -1.725, -12.858], [-4.218, -6.982, -12.867], [-10.083, -6.903, -11.378], [-1.366, -1.802, -11.369], [-5.687, -9.578, -11.336], [-10.047, -12.195, -11.335], [-5.933, -4.358, -11.145], [-6.99, -7.062, -11.171], [-6.988, -1.653, -11.166], [-11.368, -9.453, -11.041], [-7.01, -12.32, -11.033], [-3.025, -4.359, -10.71], [-4.386, -6.796, -9.571], [-4.378, -1.921, -9.57], [-4.514, -10.842, -9.205], [-8.889, -10.952, -9.198], [-8.7, -6.563, -9.148], [-8.698, -2.153, -9.145], [-8.739, -8.733, -7.66], [-8.711, -4.359, -7.639], [-4.338, -8.711, -7.667], [-4.34, -4.359, -7.888], [-4.34, -0.009, -7.663], [-0.022, 0.021, -7.659], [-10.896, -8.716, -6.152], [-2.179, -4.358, -6.152], [-6.537, -8.716, -6.152], [-6.537, -4.358, -6.152], [-6.537, 0.0, -6.152], [-2.179, 0.0, -6.152], [-10.896, -10.896, -4.608], [-2.179, -6.537, -4.608], [-6.537, -10.896, -4.608], [-6.537, -6.537, -4.608], [-6.537, -2.179, -4.608], [-2.179, -2.179, -4.608], [-8.716, -10.896, -3.064], [-8.716, -6.537, -3.064], [-4.358, -10.896, -3.064], [-4.358, -6.537, -3.064], [-4.358, -2.179, -3.064], [-8.716, -2.179, -3.064], [-8.716, -8.716, -1.532], [-8.716, -4.358, -1.532], [-4.358, -8.716, -1.532], [-4.358, -4.358, -1.532], [-4.358, 0.0, -1.532], [0.0, 0.0, -1.532], [-10.896, -8.716, 0.0], [-2.179, -4.358, 0.0], [-6.537, -8.716, 0.0], [-6.537, -4.358, 0.0], [-6.537, 0.0, 0.0], [-2.179, 0.0, 0.0], [-10.896, -10.896, 1.544], [-2.179, -6.537, 1.544], [-6.537, -10.896, 1.544], [-6.537, -6.537, 1.544], [-6.537, -2.179, 1.544], [-2.179, -2.179, 1.544], [-8.716, -10.896, 3.088], [-8.716, -6.537, 3.088], [-4.358, -10.896, 3.088], [-4.358, -6.537, 3.088], [-4.358, -2.179, 3.088], [-8.716, -2.179, 3.088], [-8.716, -8.716, 4.62], [-8.716, -4.358, 4.62], [-4.358, -8.716, 4.62], [-4.358, -4.358, 4.62], [-4.358, 0.0, 4.62], [0.0, 0.0, 4.62], [-10.896, -8.716, 6.152], [-2.179, -4.358, 6.152], [-6.537, -8.716, 6.152], [-6.537, -4.358, 6.152], [-6.537, 0.0, 6.152], [-2.179, 0.0, 6.152], [-10.982, -10.9, 7.619], [-2.141, -6.552, 7.767], [-6.686, -10.893, 7.616], [-6.556, -6.545, 7.749], [-6.523, -2.17, 7.701], [-2.189, -2.162, 7.757], [-4.492, -10.929, 9.059], [-8.846, -10.684, 9.138], [-4.359, -6.491, 9.256], [-4.39, -2.284, 9.294], [-8.665, -2.199, 9.337], [-8.685, -6.658, 9.433], [-8.85, -12.961, 10.388], [-4.153, -8.789, 10.536], [-4.517, -12.818, 10.879], [-3.623, -4.428, 11.052], [-8.764, -4.59, 11.183], [-9.016, -8.854, 11.191], [-7.851, -2.033, 12.241], [-7.01, -12.352, 12.282], [-10.681, -12.35, 12.414], [-6.32, -9.194, 12.42], [-6.049, -4.457, 12.535], [-2.043, -2.312, 12.531], [-11.533, -9.366, 12.499], [-10.624, -6.587, 12.627], [-9.0, -9.511, 14.241], [-4.638, -12.222, 14.364], [-9.046, -4.43, 14.351], [-4.65, -6.944, 14.42], [-4.64, -1.805, 14.419], [-6.835, -10.895, 14.397], [-4.615, -9.575, 14.427], [-11.194, -10.845, 14.428], [-8.971, -12.207, 14.419], [-6.868, -0.571, 14.48], [-2.475, -0.447, 14.534], [-9.01, -1.794, 14.541], [-6.871, -3.053, 14.554], [-11.214, -8.296, 14.604], [-6.868, -5.708, 14.607], [-9.013, -6.978, 14.624], [-6.862, -8.177, 14.602], [-4.648, -4.364, 14.706], [-2.548, -5.594, 14.781], [-2.515, -3.157, 14.767], [-8.269, -10.961, 16.542], [-6.184, -12.204, 16.577], [-3.902, -10.833, 16.567], [-8.271, -0.515, 16.591], [-10.529, -9.606, 16.6], [-3.92, -0.371, 16.598], [-6.188, -1.755, 16.624], [-8.29, -2.994, 16.652], [-3.926, -8.357, 16.645], [-8.273, -8.231, 16.644], [-8.282, -5.744, 16.689], [-6.187, -6.983, 16.68], [-3.939, -5.609, 16.76], [-3.938, -3.126, 16.741], [-1.826, -4.365, 16.772], [-10.476, -12.207, 16.667], [-6.13, -9.604, 16.681], [-6.159, -4.378, 16.794], [-10.49, -6.989, 16.817], [-1.788, -1.74, 16.807], [-2.533, -0.339, 18.863], [-11.241, -10.83, 18.814], [-6.884, -8.22, 18.849], [-2.533, -5.582, 18.924], [-6.889, -2.956, 18.879], [-2.535, -3.146, 18.915], [-6.884, -0.517, 18.822], [-6.885, -10.99, 18.813], [-11.248, -8.405, 18.877], [-6.886, -5.778, 18.901], [-8.938, -1.744, 18.87], [-8.952, -12.205, 18.813], [-4.593, -9.61, 18.827], [-8.937, -6.994, 18.896], [-4.6, -4.366, 18.913], [-4.665, -1.735, 18.851], [-4.656, -12.208, 18.79], [-9.014, -9.609, 18.809], [-4.657, -7.0, 18.874], [-9.008, -4.367, 18.882], [-6.203, -1.749, 21.033], [-6.194, -12.206, 21.008], [-10.552, -9.607, 21.023], [-6.205, -6.991, 21.051], [-1.842, -4.366, 21.066], [-3.917, -0.356, 21.027], [-3.916, -10.832, 21.005], [-8.277, -8.223, 21.038], [-3.92, -5.594, 21.064], [-8.275, -2.972, 21.053], [-3.922, -3.137, 21.052], [-8.276, -0.516, 21.012], [-8.274, -10.984, 21.013], [-3.915, -8.387, 21.042], [-8.277, -5.765, 21.067], [-1.784, -1.744, 21.045], [-10.498, -12.211, 21.007], [-6.143, -9.606, 21.009], [-10.499, -6.993, 21.049], [-6.149, -4.368, 21.054], [-2.529, -0.351, 23.204], [-11.246, -10.82, 23.191], [-6.894, -8.206, 23.209], [-2.532, -5.589, 23.222], [-6.889, -2.968, 23.22], [-2.531, -3.152, 23.217], [-6.887, -0.532, 23.193], [-6.889, -10.995, 23.194], [-11.249, -8.388, 23.212], [-6.894, -5.776, 23.23], [-8.945, -1.752, 23.21], [-8.948, -12.21, 23.194], [-4.592, -9.603, 23.194], [-8.946, -6.989, 23.235], [-4.589, -4.369, 23.222], [-4.657, -1.746, 23.218], [-4.656, -12.215, 23.2], [-9.02, -9.603, 23.226], [-4.663, -6.99, 23.225], [-9.019, -4.371, 23.248]]}}, {"contact_face": "(11-20)", "contact_strains_percent": [2.1, -4.5], "area_angstrom2": 76.0, "formula": "Al16Ga20Ni64Sb36Zr26", "electron_barrier_eV": 0.31, "hole_barrier_eV": 0.54, "interface_energy_J_per_m2": 0.82, "rough_electron_barriers_at_the_semiconductors_upper_and_lower_faces_from_the_field_in_its_middle_eV": [0.43, 0.19], "k_mesh": [4, 4, 1], "largest_force_eV_per_angstrom": 0.093, "relaxation_settled": true, "thickest_mixed_layer_angstrom": 1.3, "contact_atoms": 90, "contact_atoms_over_3.6_angstrom_from_the_semiconductors": 61, "structure_from_the_learned_potential": {"lattice_angstrom": [[8.716, 0.0, 0.0], [0.0, 8.716, 0.0], [-4.275, -3.082, 42.631]], "species": ["Zr", "Zr", "Ni", "Ni", "Zr", "Zr", "Ni", "Ni", "Ni", "Ni", "Ni", "Ni", "Ni", "Ni", "Ni", "Ni", "Ni", "Ni", "Zr", "Zr", "Ni", "Zr", "Zr", "Ga", "Ga", "Zr", "Ni", "Ga", "Ga", "Sb", "Sb", "Sb", "Sb", "Al", "Al", "Al", "Al", "Sb", "Sb", "Sb", "Sb", "Ga", "Ga", "Ga", "Ga", "Sb", "Sb", "Sb", "Sb", "Al", "Al", "Al", "Al", "Sb", "Sb", "Sb", "Sb", "Ga", "Ga", "Ga", "Ga", "Sb", "Sb", "Sb", "Sb", "Al", "Al", "Al", "Al", "Sb", "Sb", "Sb", "Sb", "Ga", "Ga", "Ga", "Ga", "Sb", "Sb", "Sb", "Sb", "Al", "Al", "Al", "Al", "Sb", "Sb", "Sb", "Sb", "Ga", "Ga", "Sb", "Sb", "Ga", "Ga", "Zr", "Sb", "Sb", "Ni", "Ni", "Ni", "Ni", "Zr", "Zr", "Zr", "Zr", "Ni", "Ni", "Ni", "Ni", "Ni", "Ni", "Ni", "Ni", "Zr", "Zr", "Zr", "Zr", "Ni", "Ni", "Ni", "Ni", "Ni", "Ni", "Ni", "Ni", "Ni", "Ni", "Ni", "Ni", "Zr", "Zr", "Ni", "Ni", "Ni", "Ni", "Zr", "Zr", "Ni", "Ni", "Ni", "Ni", "Ni", "Ni", "Ni", "Ni", "Zr", "Zr", "Ni", "Ni", "Ni", "Ni", "Zr", "Zr", "Ni", "Ni", "Ni", "Ni", "Ni", "Ni", "Ni", "Ni"], "cartesian_positions_angstrom": [[8.63, 7.495, -18.005], [6.49, 4.669, -18.007], [4.272, 3.125, -18.015], [6.445, 0.32, -18.014], [4.245, 7.478, -17.978], [2.062, 4.666, -17.958], [2.074, 0.324, -17.971], [8.644, 3.135, -17.947], [4.251, 1.059, -16.907], [6.472, 2.412, -16.832], [8.64, 1.088, -16.765], [2.092, 2.405, -16.743], [4.285, 5.262, -16.584], [6.437, 6.8, -16.501], [2.086, 6.758, -16.367], [8.607, 5.408, -16.372], [8.568, 7.684, -15.4], [6.402, 4.503, -15.398], [6.375, 0.463, -15.364], [2.136, 0.326, -15.297], [2.251, 4.544, -15.25], [4.291, 2.964, -15.267], [8.664, 3.166, -15.192], [4.244, 7.048, -15.064], [0.881, 6.061, -14.165], [6.807, 6.508, -13.88], [4.477, 4.967, -13.858], [8.592, 0.665, -13.64], [4.335, 0.455, -13.487], [6.54, 3.927, -12.697], [2.419, 4.337, -12.574], [2.099, 0.043, -12.098], [6.511, 8.714, -11.968], [6.562, 6.185, -10.852], [2.198, 6.404, -10.832], [2.154, 2.314, -10.763], [6.492, 2.271, -10.594], [4.385, 6.497, -9.288], [0.01, 6.49, -9.28], [0.011, 2.257, -9.185], [4.285, 2.24, -9.162], [-0.0, -0.011, -7.72], [0.002, 4.406, -7.647], [4.362, -0.024, -7.708], [4.354, 4.408, -7.652], [6.537, 8.716, -6.152], [6.537, 4.358, -6.152], [2.179, 0.0, -6.152], [2.179, 4.358, -6.152], [6.537, 6.537, -4.608], [6.537, 2.179, -4.608], [2.179, 6.537, -4.608], [2.179, 2.179, -4.608], [8.716, 6.537, -3.064], [0.0, 2.179, -3.064], [4.358, 6.537, -3.064], [4.358, 2.179, -3.064], [0.0, 0.0, -1.532], [0.0, 4.358, -1.532], [4.358, 0.0, -1.532], [4.358, 4.358, -1.532], [6.537, 8.716, 0.0], [6.537, 4.358, 0.0], [2.179, 0.0, 0.0], [2.179, 4.358, 0.0], [6.537, 6.537, 1.544], [6.537, 2.179, 1.544], [2.179, 6.537, 1.544], [2.179, 2.179, 1.544], [8.716, 6.537, 3.088], [0.0, 2.179, 3.088], [4.358, 6.537, 3.088], [4.358, 2.179, 3.088], [0.0, 0.0, 4.62], [0.0, 4.358, 4.62], [4.358, 0.0, 4.62], [4.358, 4.358, 4.62], [6.537, 8.716, 6.152], [6.537, 4.358, 6.152], [2.179, 0.0, 6.152], [2.179, 4.358, 6.152], [6.469, 6.562, 7.708], [6.508, 2.151, 7.685], [2.243, 6.562, 7.706], [2.2, 2.15, 7.685], [8.716, 6.953, 9.143], [-0.005, 2.033, 9.193], [4.354, 2.038, 9.259], [4.355, 6.917, 9.316], [0.002, 4.499, 10.071], [4.359, 4.49, 10.233], [6.605, 4.145, 11.86], [2.104, 4.14, 11.862], [0.003, 1.624, 11.871], [4.358, 1.76, 11.976], [-0.002, 6.663, 12.129], [2.519, 7.958, 12.334], [6.198, 7.964, 12.338], [8.709, 0.094, 13.693], [2.121, 5.854, 13.821], [4.356, 0.12, 13.814], [6.582, 5.857, 13.822], [4.353, 4.391, 13.888], [6.555, 1.742, 13.912], [2.152, 1.738, 13.912], [8.71, 4.262, 14.043], [8.709, 6.664, 14.976], [4.349, 6.649, 14.983], [2.168, 8.051, 14.994], [6.534, 8.053, 15.001], [4.352, 2.327, 15.379], [8.71, 2.283, 15.464], [2.195, 3.695, 15.464], [6.506, 3.695, 15.465], [8.71, 0.017, 16.532], [4.35, 0.04, 16.543], [2.173, 5.969, 16.549], [6.529, 5.968, 16.549], [4.351, 4.413, 16.579], [2.178, 1.59, 16.592], [6.525, 1.589, 16.593], [8.71, 4.389, 16.641], [4.35, 2.301, 17.822], [8.708, 2.277, 17.874], [2.172, 3.702, 17.867], [6.529, 3.702, 17.867], [4.35, 6.672, 18.039], [8.709, 6.665, 18.039], [2.171, 8.047, 18.026], [6.531, 8.047, 18.024], [2.176, 1.563, 19.276], [6.526, 1.563, 19.277], [2.171, 5.978, 19.261], [6.53, 5.976, 19.262], [4.352, 0.027, 19.257], [8.71, 0.018, 19.257], [4.351, 4.431, 19.273], [8.708, 4.428, 19.296], [4.351, 6.671, 20.499], [8.707, 6.664, 20.512], [2.174, 8.051, 20.507], [6.529, 8.048, 20.5], [4.352, 2.304, 20.706], [8.708, 2.301, 20.723], [2.172, 3.691, 20.712], [6.529, 3.69, 20.715], [2.182, 5.927, 21.938], [6.517, 5.931, 21.949], [2.174, 1.618, 21.946], [6.531, 1.615, 21.959], [4.352, 4.386, 21.946], [8.706, 4.373, 21.965], [4.361, 0.067, 21.954], [8.702, 0.071, 21.944], [4.36, 2.315, 23.16], [8.704, 2.296, 23.214], [2.165, 3.694, 23.187], [6.529, 3.685, 23.179], [4.351, 6.678, 23.42], [8.704, 6.647, 23.333], [2.176, 8.054, 23.36], [6.531, 8.052, 23.417]]}, "structure_relaxed_in_r2scan": {"lattice_angstrom": [[8.716, 0.0, 0.0], [0.0, 8.716, 0.0], [-4.278, -3.08, 42.624]], "species": ["Zr", "Zr", "Ni", "Ni", "Zr", "Zr", "Ni", "Ni", "Ni", "Ni", "Ni", "Ni", "Ni", "Ni", "Ni", "Ni", "Ni", "Ni", "Zr", "Zr", "Ni", "Zr", "Zr", "Ga", "Ga", "Zr", "Ni", "Ga", "Ga", "Sb", "Sb", "Sb", "Sb", "Al", "Al", "Al", "Al", "Sb", "Sb", "Sb", "Sb", "Ga", "Ga", "Ga", "Ga", "Sb", "Sb", "Sb", "Sb", "Al", "Al", "Al", "Al", "Sb", "Sb", "Sb", "Sb", "Ga", "Ga", "Ga", "Ga", "Sb", "Sb", "Sb", "Sb", "Al", "Al", "Al", "Al", "Sb", "Sb", "Sb", "Sb", "Ga", "Ga", "Ga", "Ga", "Sb", "Sb", "Sb", "Sb", "Al", "Al", "Al", "Al", "Sb", "Sb", "Sb", "Sb", "Ga", "Ga", "Sb", "Sb", "Ga", "Ga", "Zr", "Sb", "Sb", "Ni", "Ni", "Ni", "Ni", "Zr", "Zr", "Zr", "Zr", "Ni", "Ni", "Ni", "Ni", "Ni", "Ni", "Ni", "Ni", "Zr", "Zr", "Zr", "Zr", "Ni", "Ni", "Ni", "Ni", "Ni", "Ni", "Ni", "Ni", "Ni", "Ni", "Ni", "Ni", "Zr", "Zr", "Ni", "Ni", "Ni", "Ni", "Zr", "Zr", "Ni", "Ni", "Ni", "Ni", "Ni", "Ni", "Ni", "Ni", "Zr", "Zr", "Ni", "Ni", "Ni", "Ni", "Zr", "Zr", "Ni", "Ni", "Ni", "Ni", "Ni", "Ni", "Ni", "Ni"], "cartesian_positions_angstrom": [[8.634, 7.489, -18.026], [6.48, 4.662, -18.014], [4.274, 3.112, -18.014], [6.449, 0.311, -18.012], [4.266, 7.472, -18.011], [2.083, 4.662, -17.975], [2.086, 0.309, -17.981], [8.648, 3.132, -17.956], [4.254, 1.051, -16.922], [6.476, 2.411, -16.822], [8.656, 1.078, -16.791], [2.104, 2.398, -16.729], [4.29, 5.243, -16.592], [6.449, 6.797, -16.533], [2.086, 6.771, -16.418], [8.628, 5.392, -16.436], [8.582, 7.671, -15.41], [6.426, 4.523, -15.397], [6.388, 0.471, -15.388], [2.131, 0.316, -15.356], [2.231, 4.565, -15.291], [4.307, 2.968, -15.233], [8.652, 3.153, -15.2], [4.273, 7.075, -15.105], [0.808, 6.0, -14.178], [6.775, 6.571, -13.894], [4.489, 4.977, -13.84], [8.6, 0.671, -13.606], [4.358, 0.473, -13.468], [6.527, 3.984, -12.698], [2.404, 4.329, -12.617], [2.109, 0.039, -12.121], [6.526, 8.722, -11.947], [6.53, 6.182, -10.83], [2.195, 6.384, -10.855], [2.149, 2.324, -10.796], [6.488, 2.313, -10.607], [4.363, 6.499, -9.264], [0.004, 6.474, -9.283], [0.012, 2.244, -9.188], [4.28, 2.234, -9.167], [-0.001, -0.026, -7.727], [0.005, 4.391, -7.649], [4.359, -0.017, -7.707], [4.351, 4.397, -7.65], [6.537, 8.716, -6.152], [6.537, 4.358, -6.152], [2.179, 0.0, -6.152], [2.179, 4.358, -6.152], [6.537, 6.537, -4.608], [6.537, 2.179, -4.608], [2.179, 6.537, -4.608], [2.179, 2.179, -4.608], [8.716, 6.537, -3.064], [0.0, 2.179, -3.064], [4.358, 6.537, -3.064], [4.358, 2.179, -3.064], [0.0, 0.0, -1.532], [0.0, 4.358, -1.532], [4.358, 0.0, -1.532], [4.358, 4.358, -1.532], [6.537, 8.716, 0.0], [6.537, 4.358, 0.0], [2.179, 0.0, 0.0], [2.179, 4.358, 0.0], [6.537, 6.537, 1.544], [6.537, 2.179, 1.544], [2.179, 6.537, 1.544], [2.179, 2.179, 1.544], [8.716, 6.537, 3.088], [0.0, 2.179, 3.088], [4.358, 6.537, 3.088], [4.358, 2.179, 3.088], [0.0, 0.0, 4.62], [0.0, 4.358, 4.62], [4.358, 0.0, 4.62], [4.358, 4.358, 4.62], [6.537, 8.716, 6.152], [6.537, 4.358, 6.152], [2.179, 0.0, 6.152], [2.179, 4.358, 6.152], [6.461, 6.56, 7.709], [6.492, 2.157, 7.713], [2.252, 6.56, 7.709], [2.22, 2.157, 7.714], [8.715, 6.964, 9.134], [-0.003, 1.998, 9.22], [4.356, 2.023, 9.336], [4.356, 6.972, 9.321], [-0.001, 4.487, 10.05], [4.357, 4.537, 10.19], [6.597, 4.162, 11.844], [2.113, 4.161, 11.846], [-0.001, 1.621, 11.903], [4.356, 1.809, 12.093], [-0.003, 6.636, 12.104], [2.51, 7.93, 12.41], [6.201, 7.931, 12.413], [8.709, 0.05, 13.668], [2.134, 5.853, 13.844], [4.354, 0.073, 13.853], [6.572, 5.853, 13.844], [4.354, 4.365, 13.912], [6.577, 1.752, 13.939], [2.131, 1.75, 13.939], [8.711, 4.238, 14.012], [8.71, 6.638, 14.98], [4.352, 6.614, 15.046], [2.173, 8.06, 15.048], [6.53, 8.061, 15.051], [4.353, 2.299, 15.366], [8.711, 2.285, 15.466], [2.2, 3.691, 15.462], [6.505, 3.691, 15.463], [8.71, 0.014, 16.542], [4.351, 0.034, 16.565], [2.158, 5.958, 16.569], [6.544, 5.957, 16.57], [4.352, 4.404, 16.585], [2.174, 1.58, 16.593], [6.529, 1.58, 16.594], [8.71, 4.389, 16.633], [4.352, 2.294, 17.829], [8.709, 2.272, 17.88], [2.171, 3.698, 17.872], [6.531, 3.698, 17.873], [4.351, 6.65, 18.022], [8.709, 6.652, 18.039], [2.168, 8.055, 18.002], [6.534, 8.055, 18.002], [2.177, 1.564, 19.278], [6.526, 1.564, 19.281], [2.171, 5.978, 19.255], [6.53, 5.978, 19.26], [4.351, 0.013, 19.251], [8.709, 0.013, 19.253], [4.352, 4.418, 19.275], [8.709, 4.417, 19.294], [4.351, 6.662, 20.491], [8.707, 6.66, 20.504], [2.173, 8.048, 20.491], [6.528, 8.047, 20.491], [4.352, 2.298, 20.708], [8.709, 2.298, 20.717], [2.174, 3.69, 20.706], [6.529, 3.691, 20.712], [2.179, 5.93, 21.926], [6.521, 5.934, 21.939], [2.172, 1.617, 21.937], [6.531, 1.614, 21.951], [4.352, 4.379, 21.935], [8.708, 4.37, 21.95], [4.354, 0.062, 21.943], [8.705, 0.066, 21.932], [4.358, 2.297, 23.17], [8.708, 2.287, 23.199], [2.168, 3.697, 23.177], [6.533, 3.69, 23.179], [4.347, 6.676, 23.383], [8.71, 6.645, 23.311], [2.176, 8.051, 23.352], [6.527, 8.05, 23.397]]}}], "notes_on_the_results": {"notes": ["the search could add or remove atoms at the chemical potentials given, as if from a reservoir, and the interface energy includes what that gained; had the two crystals been their only source, with pure elements left over or the alloy's proportions shifted, the same cells would give 1.04 J/m², or less if those elements reacted in turn", "along (001) this ordered alloy is a stack of pure planes, and the search tried only three of each face's four endings, so which parent compound's layer meets the contact, and a surplus of up to a plane, may come from that limit or from only a slight preference"]}, "run_times": ["structure search with the learned potential PET-MAD, 2 runs (162 to 242 atoms): 906 to 1,877 s each on 16 vCPUs (AMD EPYC).", "r²SCAN relaxation in our DFT code (242 atoms): 264 s on 60 vCPUs (AMD EPYC).", "r²SCAN single point in our DFT code (242 atoms): 1,170 s on 60 vCPUs (AMD EPYC).", "r²SCAN relaxation in our DFT code (162 atoms): 326 s on 16 vCPUs (Intel Xeon).", "r²SCAN single point in our DFT code (162 atoms): 287 s on 60 vCPUs (Intel Xeon)."]}